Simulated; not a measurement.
{"formula": "VOCl", "space_group": "Pmmn", "property": "the gap and the moments in HISS, a hybrid with two range separations", "method": {"name": "a middle-range hybrid, starting from the crystal as relaxed in r²SCAN+U+rVV10 (U = 1 eV on V)", "program": "dft", "run_in": "HISS", "in_general": "HISS has exact exchange only at middle range (Lucero et al., 2012). Spin–orbit coupling and zero-point motion are left out. Allowing for those, in our tests it usually beat HSE06 in main-group semiconductors above 1.5 eV (tetrahedral ones mostly within 0.3), copper and silver halides, and wide-gap ionic crystals, though there it stays too narrow. Narrower gaps were too wide, and transition-metal oxides' by up to 3 eV. The DFT code gives the levels and the moments, and our own scripts find the band edges among them.", "caveats": ["The authors of HISS fitted its three parameters partly to the band gaps of a small set of solids, and this crystal may have been among them."]}, "values": {"band_gap_by_HISS_in_eV": 4.37, "excess_of_the_least_direct_gap_over_the_band_gap_by_HISS_in_eV": 0.1}, "structure": {"origin_choice": 2, "cell": {"a": 3.31, "b": 3.753, "c": 7.917}, "sites": [["V", "2a", 0.25, 0.25, 0.1166], ["O", "2b", 0.25, 0.75, 0.0457], ["Cl", "2b", 0.25, 0.75, 0.6687]], "relaxed_in": "r²SCAN+U+rVV10 (U = 1 eV on V)", "starting_structure": "a measured one from the Crystallography Open Database"}, "notes_on_the_results": {"notes": ["The DFT code calculated the crystal as relaxed in r²SCAN+U+rVV10, with no atom moved and in its magnetic order, in HISS, which has exact exchange only at middle range, on PBE: at most 36%, where two electrons are 0.8 Å apart, and none where they meet or are far apart.", "Band gap (HISS): 4.37 eV, indirect. The least direct gap is 4.47 eV. That is in the zone of the magnetic cell, which is twice as large as the crystal's primitive cell and folds its bands. r²SCAN+U+rVV10's own gap is 1.56 eV, and its least direct gap is 1.62 eV.", "Moments in HISS: V 1.54 (1.51 before) μB, with a net moment of 0.00 μB per formula unit."]}, "run_times": {"this_calculation": ["HISS single point with band energies (12 atoms, 40 k-points, bands at 8 k-points, spin-polarised): 2.7 min on 16 vCPUs (AMD EPYC)."]}}